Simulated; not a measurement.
{"formula": "FeCo2Ni", "space_group": "P4/mmm", "property": "magnetic ground state among collinear orders", "method": {"name": "r²SCAN", "program": "dft", "known_error": "On metals of V to Ni other than oxides and halides in our tests, it told rightly whether a magnet has a net moment or is an antiferromagnet in 82 of 96, made strong magnets' net moments 14% too large on average, and gave moments to 13 of 22 that have no magnetic order. Its competing phases and elements may have used any of our builds. Put on one zero, their energies agreed within 0.13 meV per atom in nine of ten, but about one magnetic run in fifty ended in another state."}, "notes": ["The moments are spins alone, and a site's is that within a sphere whose radius is about 0.4 of its atom's shortest bond.", "Moments that are too large can reverse the polarisation's sign, as they do in iron.", "r²SCAN puts the magnetic metals Cr, Fe and Co too low in energy beside many of their compounds, so one that has been made can seem unstable, most of all where that element is among its competing phases.", "In our tests r²SCAN made most magnetic metals' net moments too large, a few by over half. A weak moment can be several times too large, and even a large one may not be real."], "caution": "Some of these results are doubtful; see the notes after them.", "structure": {"cell": {"a": 3.484, "c": 3.609}, "sites": [["Fe", "1a", 0, 0, 0], ["Co", "2e", 0, 0.5, 0.5], ["Ni", "1c", 0.5, 0.5, 0]], "relaxed_in": "r²SCAN", "starting_structure": "a calculated one from the Alexandria database"}, "values": {"magnetic_order": "ferromagnetic", "kind_of_order_is_decided_in_this_method": true, "net_moment_μB_per_formula_unit": 7.08, "magnetisation_T": 1.88, "site_moments_μB": {"Fe": 2.98, "Co": 1.91, "Ni": 0.71}, "spin_polarisation_at_fermi_level_percent": -64, "list_of_orders": [{"order": "parallel spins", "energy_meV_per_magnetic_atom": 0}, {"order": "spins opposed in half of the Co–Co pairs at 2.46 Å, 1/4 of the Co–Fe pairs at 2.51 Å and half of the Fe–Fe pairs at 3.48 Å", "energy_meV_per_magnetic_atom": 180}, {"order": "spins opposed in none of the Co–Co pairs at 2.46 Å, half of the Co–Fe pairs at 2.51 Å and none of the Fe–Fe pairs at 3.48 Å", "energy_meV_per_magnetic_atom": 187}, {"order": "spins opposed in all of the Co–Co pairs at 2.46 Å, half of the Co–Fe pairs at 2.51 Å and none of the Fe–Fe pairs at 3.48 Å", "energy_meV_per_magnetic_atom": 271}, {"order": "Co opposed to Fe (spins opposed in none of the Co–Co pairs at 2.46 Å, all of the Co–Fe pairs at 2.51 Å and none of the Fe–Fe pairs at 3.48 Å) (1.2 μB on Co)", "energy_meV_per_magnetic_atom": 344}]}, "ground_state": {"method": "r²SCAN", "program": "dft", "energy_above_hull_meV_per_atom": 66}, "notes_on_the_results": {"notes": ["By their coarse meshes of k-points, the list's energies can be several meV off.", "The polarisation is averaged over about 0.1 eV, and is negative since it favours the minority spin.", "This is the lowest state found from 12 collinear starts. The list's distances and energies, per Fe or Co or Ni atom, are from rougher runs with fewer k-points, on the structure relaxed from parallel spins. With the two compared states relaxed and with the full k-points, the best other state lies 163 meV per Fe or Co or Ni atom higher. The list leaves out further states, from +236 up."]}}